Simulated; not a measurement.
{"subject": "Segregation of H to the coincidence interface of Ir(111) with β-Si3N4(0001)", "series": ["Guests at the coincidence interface of Ir(111) with β-Si3N4(0001), in which the guest changes", "H at the interfaces of Ir (fcc), in which the other material or the faces that meet changes"], "method": "Plane-wave PAW r²SCAN, at a cutoff of 570 eV, with no spin–orbit coupling, zero-point energy or entropy. The periodic cell has 293 sites and one guest for every 1.60 nm² of the interface, 13.6 Å from its images. Its size is fixed, and its second interface, whose atoms are held, is 10.9 Å away across the Ir. The learned potential PET-MAD proposed forms at the interface from 148 starts, and from more in a second search. r²SCAN relaxed 8 of those forms, mostly the likeliest to be lowest. The perfect crystal, in a cell of 108 sites, was searched likewise. The starts had the guest both on sites and in holes, and an atom that it replaces goes to the perfect crystal. A guest beside a vacancy wasn't tried, and a large one may lie lower there. Nor was it tried on the sites of the Si3N4 or inside that, where it may lie lower. Relaxations ran to 0.015 eV/Å, looser than the program's default, on 2 k-points with a Gaussian smearing of 0.25 eV. Each energy is a single point on 16 k-points, at a smearing of 0.15 eV, with a search for lower electronic states, extrapolated to no smearing. In those the program solves a few k-points and interpolates to the rest, which isn't its default, and the search's trials take a coarser mesh. The other cells' meshes are about as dense. The other methods are such single points on r²SCAN's lowest structures, scaled to their own volume of Ir: PBEsol (480 eV, lengths × 0.9959) and RPBE (480 eV, lengths × 1.011). Neighbours are an element's atoms up to 1.25 times as far as its nearest. A segregation energy is a form's energy less that of the guest's lowest form in the perfect crystal, so a negative one means that the interface binds it. Whether the guest would dissolve or precipitate isn't tested.", "known_errors": "In our tests on 6 cases at interfaces, twice the area moved the lowest segregation energy by 0.04 eV on average (8% of the mean size, and at most 0.11 eV), and the change in the work of separation by 0.07 eV on average (8% of the mean size, and at most 0.18 eV). Harder searches on other potentials found a form over 0.05 eV lower, in the bulk or at the interface, in none of 20 random cases, and on the faces in 4 of 20. None of those tests had a compound wire or SiO2. ", "lab_check": "Too few measurements could be compared to pass or fail our segregation energies at interfaces. Against the only one, a loosely measured enthalpy at Al's interface with Al₂O₃, r²SCAN bound the guest too weakly, by 57% of the measured size.", "clean_interface": {"method": "r²SCAN", "surface_cells_of_wire_and_partner": [25, 3], "angle_between_their_shortest_lattice_vectors_deg": 30.0, "wire_strain_percent": 0, "partner_principal_strains_percent": [3.2, 3.2], "wire_thickness_A": 10.9, "partner_thickness_A": 12.0, "wire_atoms_in_a_full_layer": 25, "wire_atoms_added_at_the_interface": 0, "wires_outer_layers": [{"atoms": 25, "spacing_from_the_partners_first_layer_A": 2.03}], "pairs_across_the_interface": {"Ir-N": {"shortest_A": 2.04, "within_2.54_A": {"pairs_per_nm2": 9.4, "mean_A": 2.15}}, "Ir-Si": {"shortest_A": 2.26, "within_3.02_A": {"pairs_per_nm2": 13.7, "mean_A": 2.55}}}, "work_of_separation_J_m2": 2.36, "work_of_parting_one_layer_within_the_wire_J_m2": 4.24, "found_by": "learned potentials' searches over translations and the number of the wire's atoms, with the lowest forms relaxed in r²SCAN. The orientation and termination were chosen, and the interface was kept sharp."}, "in_the_perfect_crystal": [{"form": "interstitial", "r²SCAN": {"nearest_site_of_the_clean_cell_A": 1.92, "guest_to_neighbours_A": {"Ir": [1.96, 1.96, 1.97, 1.97, 1.97, 1.97]}, "guest_Voronoi_volume_A3": 7.6, "largest_move_of_the_host_A": 0.05, "guest_Bader_charge_e": -0.02}}, {"form": "interstitial", "r²SCAN": {"nearest_site_of_the_clean_cell_A": 1.66, "guest_to_neighbours_A": {"Ir": [1.77, 1.77, 1.77, 1.77]}, "guest_Voronoi_volume_A3": 8.7, "largest_move_of_the_host_A": 0.1, "guest_Bader_charge_e": -0.19, "above_the_lowest_eV": 0.16}}], "at_the_interface": [{"form": "interstitial, 0.9 Å from the plane, towards the Si3N4", "such_places_per_nm2": 0.62, "r²SCAN": {"nearest_site_of_the_clean_cell_A": 1.07, "guest_to_neighbours_A": {"N": [1.02]}, "guest_Voronoi_volume_A3": 13.4, "largest_move_of_the_host_A": 1.08, "guest_Bader_charge_e": 0.36, "segregation_energy_eV": -2.0}}, {"form": "interstitial, 0.8 Å from the plane, towards the Si3N4", "such_places_per_nm2": 0.62, "r²SCAN": {"nearest_site_of_the_clean_cell_A": 1.13, "guest_to_neighbours_A": {"N": [1.04]}, "guest_Voronoi_volume_A3": 9.3, "largest_move_of_the_host_A": 0.14, "guest_Bader_charge_e": 0.38, "segregation_energy_eV": -1.48}}, {"form": "interstitial, on the plane", "such_places_per_nm2": 0.62, "r²SCAN": {"nearest_site_of_the_clean_cell_A": 1.84, "guest_to_neighbours_A": {"Ir": [1.86, 1.87, 1.89]}, "guest_Voronoi_volume_A3": 12.7, "largest_move_of_the_host_A": 0.06, "guest_Bader_charge_e": -0.1, "segregation_energy_eV": -1.39}}, {"form": "interstitial, 0.4 Å from the plane, towards the Si3N4", "such_places_per_nm2": 0.62, "r²SCAN": {"nearest_site_of_the_clean_cell_A": 1.6, "guest_to_neighbours_A": {"Ir": [1.58]}, "guest_Voronoi_volume_A3": 15.3, "largest_move_of_the_host_A": 0.13, "guest_Bader_charge_e": -0.07, "segregation_energy_eV": -1.34}}, {"form": "interstitial, 0.4 Å from the plane, towards the Si3N4", "such_places_per_nm2": 0.62, "r²SCAN": {"nearest_site_of_the_clean_cell_A": 1.64, "guest_to_neighbours_A": {"Ir": [1.59], "Si": [2.14]}, "guest_Voronoi_volume_A3": 13.3, "largest_move_of_the_host_A": 0.06, "guest_Bader_charge_e": -0.08, "segregation_energy_eV": -1.29}}, {"form": "interstitial, on the plane", "such_places_per_nm2": 0.62, "r²SCAN": {"nearest_site_of_the_clean_cell_A": 1.76, "guest_to_neighbours_A": {"Ir": [1.79, 1.8, 1.94], "N": [2.45, 2.49, 2.71, 3.02]}, "guest_Voronoi_volume_A3": 10.9, "largest_move_of_the_host_A": 0.08, "guest_Bader_charge_e": -0.12, "segregation_energy_eV": -1.27}}], "lowest_form": {"segregation_energy_eV": {"r²SCAN": -2.0, "PBEsol": -1.89, "RPBE": -1.92}, "agreement": "The methods agree on the sign. In r²SCAN, PBEsol and RPBE the interface binds the guest. They span 0.11 eV, or 6% of the largest."}, "cohesion": {"method": "The cell is parted between its two materials by 13 Å of vacuum, with a dipole correction, and relaxed. The change in the work of separation is the guest's energy on the faces less that in its lowest form at the interface (Rice and Wang's measure), so a positive one strengthens it and a negative one embrittles it. This is ideal brittle parting, with no plasticity, and it matters only as far as the guest gathers there. r²SCAN relaxed 5 of the potential's forms on the faces. The two materials stay joined at the cell's second interface.", "lab_check": "This sort missed its lab check, of the sign of a guest's effect on adhesion. With the guest in the lowest form that counted on either face, r²SCAN (in some cases r²SCAN+rVV10) had the right sign in 12 of 13 cases where it lowers a measured adhesion, and in 6 of 11 where it raises one (3 of 11 before we found values on oxides' faces unsound, and stopped counting them). With the guest kept on the wire's face those were 9 of 13 and 9 of 11. Most of the measurements are loose, and a bare face can be far more reactive than a real one.", "doubts": ["Some of these results are doubtful; see the notes after them."], "with_the_guest_on_the_face_of_the_wire": {"form": "added, 1.7 Å beyond the outermost plane of the face of Ir", "r²SCAN": {"guest_to_neighbours_A": {"Ir": [1.58]}, "largest_move_of_the_host_A": 0.09, "guest_Bader_charge_e": -0.06, "change_in_work_function_eV": -0.01, "segregation_energy_eV": -1.66}}, "with_the_guest_on_the_face_of_the_other_material": {"form": "added, 0.6 Å beyond the outermost plane of the face of Si3N4", "r²SCAN": {"guest_to_neighbours_A": {"N": [1.01]}, "largest_move_of_the_host_A": 0.41, "guest_Bader_charge_e": 0.4, "change_in_work_function_eV": -0.13, "segregation_energy_eV": -2.14}}, "notes_on_the_results": {"doubts": ["So its faces are metastable, and the value of a guest that disturbs them is unsure by up to about 0.8 eV.", "The bare Si3N4 is rough and soft. "]}}, "structure": {"about": "The lowest form at the interface, relaxed in r²SCAN, in Å, from the guest outwards. The interface is normal to z.", "cell": [[13.593, 0.0, 0.0], [-6.797, 11.772, 0.0], [-0.662, -0.207, 22.904]], "atoms": "H 0.00 0.00 0.00; N -1.02 -0.03 -0.02; Si -1.54 -0.70 1.45; Ir 1.03 -0.64 -2.11; N 1.12 1.73 1.36; Ir -1.66 -0.54 -1.91; Si 0.41 2.65 0.02; Ir -0.22 1.73 -2.05; N -0.81 -2.29 1.54; N -0.95 0.22 2.86; Si -0.29 -3.17 0.12; Si 0.07 1.67 2.81; Si 2.91 1.55 1.29; N 1.44 -3.23 0.15; Ir 2.44 1.73 -1.97; Ir -0.37 -2.87 -2.14; N 3.50 0.99 -0.39; N -3.28 -0.79 1.44; N -1.18 3.56 0.07; Ir -3.02 1.78 -2.01; Ir 3.61 -0.66 -1.72; Si -2.85 2.92 0.06; N -3.21 2.03 1.51; Ir 2.27 -3.04 -1.79; Ir -0.33 0.17 -4.25; N 3.53 -1.91 1.54; Si -0.29 -3.13 2.96; N -0.95 3.15 2.80; N 3.32 0.65 2.78; Si 2.45 -3.32 1.50; N 1.21 4.27 0.23; Si -4.27 0.65 1.42; Si -1.47 -0.61 4.32; Ir -3.09 -2.87 -1.88; N -3.31 -3.25 0.15; N 1.48 -3.27 2.96; N 1.06 1.65 4.27; Ir 1.19 4.12 -1.97; Ir -1.61 4.05 -2.04; Si -3.92 -2.41 1.49; Si 4.52 -1.75 0.13; Ir 2.39 0.17 -4.24; Ir -4.45 -0.56 -1.91; Ir 1.04 -2.18 -4.25; N -1.12 -4.82 0.12; Si -2.73 2.95 2.90; N 3.60 3.16 1.31; N -0.76 -2.24 4.38; Ir 1.06 2.54 -4.18; Ir -1.75 -2.14 -4.18; Si 4.05 -0.97 2.90; Ir -3.06 0.17 -4.16; Si -0.34 5.17 0.03; Ir -1.68 2.51 -4.22; N -5.28 0.68 -0.01; Si 2.83 1.50 4.26; Si 2.48 4.51 1.45; N -3.24 -0.79 4.34; N -3.46 -3.29 2.95; N 1.51 4.56 2.91; Si -0.25 4.80 2.90; Ir 5.09 1.69 -1.71; N -1.02 -4.75 2.92; Si -2.95 -4.91 0.05; N -3.82 4.34 0.12; N -3.25 2.09 4.33; N -0.96 0.24 5.75; Ir -1.62 -5.25 -1.97; Ir 1.06 -5.40 -1.97; N 3.52 -1.81 4.35; Ir 3.71 -2.18 -4.03; Ir 3.78 4.11 -2.05; Si 0.07 1.68 5.73; Si 2.50 -3.27 4.36; N -5.28 0.66 2.88; N 3.50 -4.74 1.40; N -0.72 5.86 1.56; Si -4.28 0.64 4.33; N 6.08 -0.83 0.09; Ir 3.76 2.54 -4.21; Ir -0.31 -4.52 -4.23; Ir 5.10 -3.10 -1.90; Ir -5.72 1.75 -1.88; Ir -4.34 4.16 -1.88; Si -2.79 -4.92 2.92; Si -3.96 -2.42 4.36; N 3.55 3.12 4.30; Ir -4.40 -2.15 -4.12; N -3.48 4.57 2.89; N 5.55 -3.23 0.28; Ir -0.31 4.90 -4.21; N 5.82 -0.79 2.88; Ir 1.03 0.97 -6.42; Ir -0.32 -1.40 -6.42; Ir -4.42 2.55 -4.15; Ir 5.08 0.17 -4.19; N -0.97 3.12 5.73; Si -0.26 -3.10 5.82; Ir 2.39 -4.52 -4.18; N 3.31 0.64 5.73; Ir -1.70 0.96 -6.42; Ir 6.37 -0.67 -2.04; Si 2.51 4.55 4.34; N 1.51 -3.26 5.80; Ir 3.75 -5.33 -2.04; Ir -3.04 -4.51 -4.17; N -3.38 -5.79 1.49; Ir 2.41 4.90 -4.21; Si -4.03 5.41 1.44; Ir 2.42 -1.39 -6.40; Si 5.20 -4.41 1.54; Si -2.74 2.94 5.76; Ir -3.04 4.87 -4.15; Si -7.05 0.87 0.06; Ir -5.78 0.18 -4.15; Si 4.05 -0.98 5.80; N -0.74 5.64 4.35; Ir -0.33 3.33 -6.38; Ir -3.06 -1.40 -6.42; N 3.54 -4.71 4.35; Si -1.48 -0.62 7.19; N 5.77 -3.61 2.99; N 1.06 1.67 7.17; Si 7.08 -2.34 0.10; Si -0.26 4.75 5.77; Ir 3.75 0.98 -6.41; Ir 1.05 -3.75 -6.41; N 1.51 4.57 5.77; N -3.49 -3.30 5.80; N -0.98 -4.73 5.84; Ir -1.69 -3.73 -6.40; Ir 2.39 3.32 -6.41; N -0.75 -2.24 7.26; Si -7.04 0.83 2.92; Si 6.86 -2.23 2.97; Ir -3.06 3.32 -6.39; Ir -4.40 0.96 -6.40; N -5.29 0.66 5.78; Si 2.82 1.48 7.19; N -7.54 1.70 1.50; N -3.27 -5.77 4.37; N -3.26 -0.80 7.25; Ir 6.45 -2.20 -4.19; Ir 5.10 -4.53 -4.19; Si -3.97 5.43 4.33; Si -2.75 -4.91 5.81; N -3.49 4.56 5.77; N -3.25 2.08 7.20; Si 5.30 -4.52 4.39; N -5.74 5.74 1.57; N 3.55 -1.85 7.23; N 5.81 -0.80 5.82; Ir 5.09 -1.38 -6.37; Ir 3.75 -3.73 -6.41; Si 2.50 -3.28 7.22; N 7.93 -2.33 1.58; Si -4.30 0.66 7.23; Ir -7.20 4.05 -1.90; Ir -7.13 2.50 -4.05; N -7.50 4.20 0.13; Si -3.97 -2.43 7.23; Ir 7.83 -2.97 -1.99; Ir -5.78 4.86 -4.13; Ir -4.41 -3.72 -6.39; Ir 1.04 5.68 -6.40; N 3.56 3.11 7.24; N -0.95 0.26 8.59; Ir 6.51 -5.36 -1.95; Ir 1.05 -0.61 -8.60; Ir -5.77 -1.40 -6.36; Ir -1.69 5.67 -6.40; Ir -1.67 -0.63 -8.57; Si -6.67 5.69 0.12; Si 0.03 1.70 8.61; Ir -0.32 1.81 -8.63; N -7.54 1.69 4.36; Si 2.52 4.56 7.20; Si -8.21 3.33 1.40; N 5.83 -3.67 5.83; Ir -0.32 -2.96 -8.59; N -5.74 5.60 4.38; Ir 2.40 1.78 -8.64; N -0.75 5.61 7.21; Si -7.06 0.83 5.81; N -0.97 3.12 8.59; Ir -5.78 3.31 -6.36; N 3.25 0.55 8.64; Si -6.76 5.62 2.95; N -7.76 4.16 2.90; Si -0.29 -3.12 8.73; Si 6.86 -2.22 5.84; N 7.86 -2.24 4.40; Ir -3.03 1.73 -8.63; N 3.55 -4.72 7.27; N 1.45 -3.37 8.63; Ir 3.73 -0.58 -8.61; Si -2.70 2.96 8.62; N -5.73 -2.22 7.26; Ir 2.37 -2.97 -8.74; Ir -7.12 0.97 -6.35; Ir 1.00 4.08 -8.63; Ir -4.42 5.67 -6.38; Si 4.04 -1.05 8.73; Ir -4.39 -0.63 -8.61; Ir -1.64 4.08 -8.63; Ir -3.02 -2.97 -8.73; Si -0.25 4.69 8.62; N -3.25 -5.76 7.26; Ir 6.45 -3.76 -6.41; N -3.38 -3.29 8.64; N 1.48 4.57 8.59; Si -3.98 5.43 7.20; Si -8.28 3.30 4.33; Ir 7.83 -4.53 -4.19; N -0.98 -4.73 8.84; Si 5.34 -4.54 7.25; Ir 1.04 -5.32 -8.59; Si -1.43 -0.51 10.05; Ir 5.14 1.79 -8.61; N -5.33 0.75 8.67; Ir -1.68 -5.30 -8.58; N 0.97 1.75 10.02; Ir 3.77 4.14 -8.56; N -3.47 4.52 8.59; N -0.82 -2.17 10.12; Si -2.72 -4.93 8.73; Ir 5.07 -2.95 -8.60; Si 2.64 1.38 10.03; Ir -5.75 1.76 -8.58; Ir -4.42 4.10 -8.57; Si -6.74 5.61 5.82; N -3.25 -0.60 10.00; N -7.77 4.16 5.77; N 5.81 -0.80 8.82; N -7.56 1.69 7.24; Ir -8.45 4.90 -4.17; Ir -0.30 0.23 -10.70; N -3.12 2.12 10.03; Ir 3.73 -5.32 -8.55; Ir 6.47 -0.60 -8.55; N 3.46 -2.07 9.98; N -5.75 5.59 7.26; Ir 9.24 -5.31 -1.96; Si 2.52 -3.48 10.00; Si -3.81 -2.32 10.01; N 3.38 3.03 9.99; Si -4.30 0.88 10.06; Ir 2.43 0.22 -10.81; Ir -8.47 3.31 -6.39; Ir -7.13 5.65 -6.41; N 5.94 -3.70 8.68; Ir 0.98 -2.09 -10.92; Ir -3.01 0.07 -10.80; Ir 1.05 2.53 -10.94; Si 2.39 4.56 10.05; Si -7.11 0.86 8.74; Ir -1.70 2.54 -10.94; Ir -1.67 -2.32 -11.00; Si 6.91 -2.21 8.76; N -0.78 5.47 10.04; Si -8.27 3.31 7.21; N -5.51 -2.21 10.00; Ir -0.32 -4.53 -10.74; Ir 3.79 -2.05 -10.86; N 3.73 -4.84 10.00; Ir 3.84 2.63 -10.81; Ir 5.14 0.20 -10.74; Ir -4.40 2.49 -10.80; Ir -4.52 -2.20 -10.85; Ir 7.83 -2.98 -8.59; Ir -0.33 4.91 -10.94; Ir 2.34 4.90 -10.70; Ir -7.11 4.13 -8.74; Ir 6.45 -5.32 -8.63; Si -3.90 5.32 10.06; Ir 2.25 -4.46 -11.01; Ir -3.03 4.85 -10.68; N -3.28 -5.86 10.12; Ir -5.78 0.15 -10.72; Ir -3.07 -4.61 -10.91; Si -6.74 5.64 8.73; Si 5.53 -4.66 10.07; N -7.83 4.26 8.62; Ir 6.45 -2.15 -10.72; Ir 4.99 -4.50 -10.79; N -7.70 1.87 9.98; N -5.65 5.62 10.12; Ir -9.83 5.70 -6.38; Ir -7.04 2.46 -10.85; Ir -5.67 4.90 -10.94; Si -8.44 3.39 10.00; Ir 9.20 -5.29 -8.59; Ir 7.79 -4.50 -10.79; Ir -8.35 4.98 -10.99"}, "run_times": ["relaxations with the learned potential PET-MAD, which propose the guest's sites, 4 runs (108 to 293 atoms): 157 to 3,475 s each on 16 vCPUs (AMD EPYC).", "r²SCAN relaxation, 4 runs (108 to 109 atoms): 135 to 342 s each on 8 vCPUs (AMD EPYC).", "r²SCAN single point, with a search for lower electronic states, in the DFT code (108 atoms): 302 s on 16 vCPUs (AMD EPYC).", "r²SCAN single point, with a search for lower electronic states, in the DFT code, 6 runs (109 to 294 atoms): 42 to 342 s each on one H100.", "PBEsol stresses of the perfect crystal, for its lattice, in the DFT code (1 atoms): 5 s on 16 vCPUs (AMD EPYC).", "PBEsol single point, with a search for lower electronic states, in the DFT code, 4 runs (108 to 293 atoms): 21 to 77 s each on one H200.", "RPBE stresses of the perfect crystal, for its lattice, in the DFT code (1 atoms): 5 s on 16 vCPUs (AMD EPYC).", "RPBE single point, with a search for lower electronic states, in the DFT code, 4 runs (109 to 294 atoms): 26 to 78 s each on one H100.", "RPBE single point, with a search for lower electronic states, in the DFT code, 3 runs (108 to 293 atoms): 22 to 73 s each on one H200.", "r²SCAN relaxation, 6 runs (293 to 294 atoms): 17 to 26 s each on one H200.", "r²SCAN relaxation, 5 runs (294 atoms): 573 to 720 s each on 16 vCPUs (AMD EPYC).", "r²SCAN relaxation, 7 runs (293 to 294 atoms): 21 to 51 s each on one H100.", "r²SCAN single point, with a search for lower electronic states, in the DFT code, 7 runs (293 to 294 atoms): 103 to 166 s each on one H200.", "PBEsol single point, with a search for lower electronic states, in the DFT code, 3 runs (294 atoms): 46 to 98 s each on one H100."]}